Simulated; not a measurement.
{"formula": "Sn13O10F6", "space_group": "C2/c", "property": "orbital make-up of the electronic states", "method": {"name": "r²SCAN, with Löwdin's projections of the states", "program": "our DFT code", "known_error": "In our tests on 61 crystals, our DFT code and VASP agreed within 0.05 eV on a centre and 1 point on a share nine times in ten, but another choice of orbitals often changes a share by 10 to 60% of itself, and typically moves a centre by 0.1 eV, or by 0.3 for an early metal's d and 0.7 for a metal's p."}, "notes": ["Our DFT code projects the states on free atoms' orbitals, made orthogonal by Löwdin's method, and our own script averages over energy, so counts and shares are approximate.", "A shell's centre is the mean energy of the middle 80% of its filled states, over all its element's atoms, and its marks are the means around their 10% and 90% points. Its count includes its share of the bonds, so a formally empty shell has one too.", "What a shell has below the lowest energy that is counted, as in the 2s bands of N, O and F, is left out, so its count can be short.", "Energies are from the valence-band top, and states are counted down to −12 eV, or −17 for Sn 5s. A shell may have gaps between its marks, so its centre is a mean and needn't be a level. Weight in a distant band can pull a mark far out, and the centre too.", "The shares of the highest filled and the lowest empty state are means over any states that are degenerate with them. Those within 0.3 eV can differ, since a flatter band nearby can outweigh that state.", "The rest of the states lies in shells that aren't named, such as most elements' outer s, or in no orbital, as between the atoms.", "These states are calculated without spin–orbit coupling, which would split Sn 5p.", "The remaining notes are on the crystal's structure and ground state.", "The gap in r²SCAN is typically 20 to 30% too narrow, by our tests."], "caution": "The crystal's structure or ground state is in some doubt; see the notes after the results.", "structure": {"cell": {"a": 14.868, "b": 7.437, "c": 22.221, "beta": 94.62}, "sites": [["Sn", "4e", 0, 0.138, 0.25], ["Sn", "8f", 0.0385, 0.2235, 0.0197], ["Sn", "8f", 0.0934, 0.114, 0.6333], ["Sn", "8f", 0.0963, 0.2964, 0.7977], ["Sn", "8f", 0.1366, 0.029, 0.4081], ["Sn", "8f", 0.1679, 0.3764, 0.1539], ["Sn", "8f", 0.2288, 0.4101, 0.9443], ["O", "8f", 0.006, 0.0404, 0.9415], ["O", "8f", 0.0288, -0.0544, 0.3204], ["O", "8f", 0.1375, 0.1474, 0.1011], ["O", "8f", 0.1689, 0.1679, 0.9821], ["O", "8f", 0.1956, 0.2024, 0.8631], ["F", "8f", 0.0359, 0.4019, 0.8686], ["F", "8f", 0.1341, 0.0411, 0.2248], ["F", "8f", 0.1762, 0.509, 0.5698]], "relaxed_in": "r²SCAN", "starting_structure": "a calculated one from the Materials Project"}, "values": {"filled_shells": {"Sn 5s": {"electrons_per_atom": 1.6, "centre_eV": -4.32, "lower_mark_eV": -7.7, "upper_mark_eV": -0.5}, "Sn 5p": {"electrons_per_atom": 1.2, "centre_eV": -3.01, "lower_mark_eV": -5.6, "upper_mark_eV": -0.6}, "O 2p": {"electrons_per_atom": 5.0, "centre_eV": -4.01, "lower_mark_eV": -7.2, "upper_mark_eV": -1.4}, "F 2p": {"electrons_per_atom": 5.6, "centre_eV": -4.23, "lower_mark_eV": -6.0, "upper_mark_eV": -2.9}}, "shares_within_0.3_eV_of_the_valence_band_top_percent": {"O 2p": 37, "Sn 5s": 36, "Sn 5p": 23, "F 2p": 2, "the rest": 1}, "shares_within_0.3_eV_of_the_conduction_band_bottom_percent": {"Sn 5p": 73, "O 2p": 8, "F 2p": 3, "Sn 5s": 3, "the rest": 12}, "shares_of_the_highest_filled_state_percent": {"O 2p": 41, "Sn 5s": 35, "Sn 5p": 21, "F 2p": 1, "the rest": 1}, "shares_of_the_lowest_empty_state_percent": {"Sn 5p": 73, "O 2p": 7, "Sn 5s": 5, "F 2p": 3, "the rest": 12}}, "ground_state": {"method": "r²SCAN", "program": "our DFT code", "energy_above_hull_meV_per_atom": 76, "magnetic_order": "none"}, "notes_on_the_results": {"notes": ["The remaining notes are on the crystal's structure and ground state.", "The crystal's relaxation moved far from the starting structure."]}, "run_times": {"this_property": ["Our DFT code, r²SCAN single point with density of states (58 atoms, 48 k-points, 243-point k-mesh for the density of states): 9.8 min on 16 vCPUs (Intel Xeon)."]}}